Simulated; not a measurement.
{"formula": "CaO", "space_group": "Fm-3m", "property": "relaxed structure and ground state", "method": {"name": "vdW-DF3-opt2", "program": "VASP 6.6.1", "in_general": "The crystal is relaxed with density functional theory in VASP, a plane-wave PAW code, using vdW-DF3-opt2, a nonlocal van der Waals functional, with spin. DFT starts from a learned potential's guess (PET-MAD or PET-OMat) where that lies near the starting structure, and from the starting structure too where the guess goes far. A few collinear magnetic orders are tried wherever a moment survives, and the relaxation keeps the starting symmetry unless such an order lowers it. All this is at 0 K, for perfectly ordered crystals, without zero-point energy, spin–orbit coupling or a Hubbard U. VASP gives the energies, forces and stresses, and our own optimiser moves the atoms and the cell, with the stress corrected for the finite cutoff."}, "values": {"volume_Å3_per_atom": 13.66, "density_g_per_cm3": 3.41, "formation_energy_eV_per_atom": -3.227, "band_gap_eV": 3.6, "least_direct_gap_eV": 3.98, "magnetic_order": "none"}, "structure": {"cell": {"a": 4.781}, "sites": [["Ca", "4a", 0, 0, 0], ["O", "4b", 0.5, 0.5, 0.5]], "relaxed_in": "vdW-DF3-opt2", "starting_structure": "a measured one from the Crystallography Open Database", "before_relaxation": {"space_group": "Fm-3m", "cell": {"a": 4.811}, "sites": [["Ca", "4a", 0, 0, 0], ["O", "4b", 0.5, 0.5, 0.5]]}}, "measured": ["Measured at 300 K: a = 4.811 Å (Fiquet et al., Physics and Chemistry of Minerals, 1999; COD 9006712). The relaxed volume is 1.9% smaller."], "notes_on_the_results": {"notes": ["Relaxed CaO: space group Fm-3m, 2 atoms in the primitive cell, 13.66 Å³ per atom, 3.41 g/cm³", "Neighbours: Ca has 6 O at 2.39 Å [CaO₆ octahedron]. O has 6 Ca at 2.39 Å. The shortest Ca–Ca distance is 3.38 Å.", "Formation energy: −3.227 eV per atom, from fcc Ca (space group Fm-3m) and O₂ molecules.", "Magnetism: no moments survive from a start with parallel spins.", "Band gap (vdW-DF3-opt2): 3.60 eV, indirect, from Γ to X. The least direct gap is 3.98 eV, at X."]}, "run_times": {"this_calculation": ["VASP, vdW-DF3-opt2 single point, 2 runs (2 atoms): 12 s (9×9×9 k-mesh) and 14 s (6×6×6 k-mesh, spin-polarised, light settings) on 16 vCPUs.", "The learned potential PET-OMat, finite-difference Hessian to precondition DFT's relaxation (2 atoms): 12 s on 4 vCPUs (AMD EPYC).", "VASP, vdW-DF3-opt2 relaxation (2 atoms, 6×6×6 k-mesh, 3 steps): 19 s on 16 vCPUs (AMD EPYC).", "VASP, vdW-DF3-opt2 single point with band energies (2 atoms, 7×7×7 k-mesh, bands at 78 k-points): 20 s on 16 vCPUs (AMD EPYC).", "Together these used 18 vCPU-minutes."]}}